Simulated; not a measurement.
{"formula": "Ca2Ge", "space_group": "Pnma", "property": "point defect", "of": {"defect": "As on Ge's site"}, "method": {"name": "HSE06 supercell at one k-point, with the atoms held where r²SCAN left them after a search in PBEsol, and corrected for its size", "program": "VASP 6.6.1, with our DFT code for the band gap and the permittivities, and pydefect 0.10.1 for the correction", "known_error": "Twenty donors' levels were 0.13 eV from measured ones on average, but the eight deeper than 0.1 eV were 0.3 off and the worst 1.2."}, "notes": ["Charges from +1 to −1 were calculated, in a supercell of 48 atoms whose images lie 11.8 Å apart. There, at one mean-value k-point, away from Γ, VASP relaxed ten defect structures with PBEsol, and then, with r²SCAN, the best at each charge that the defect held. A relaxation stops, often at its first step in the second functional, once it is predicted to gain under 4 meV more in the first or 8 meV in the second, and that gain is counted. One that runs out of steps may have up to 50 meV left. The size correction (after Kumagai and Oba) uses a static permittivity of 23 to 27 by axis.", "Only the nearest neighbours are listed, so longer bonds may be left out.", "A shallow level's depth isn't the hybrid's own, since the model takes its mass and permittivity from the study in r²SCAN."], "caution": "Some of these results are doubtful; see the notes after them.", "values": {"host_band_gap_eV": 0.74, "stable_charges": [1, 0], "transition_levels": [{"charges": "+1/0", "above_valence_band_eV": 0.74, "below_conduction_band_eV": 0.0, "kind": "shallow donor"}]}, "structure": {"cell": {"a": 7.654, "b": 4.832, "c": 9.015}, "sites": [["Ca", "4c", 0.0188, 0.25, 0.1768], ["Ca", "4c", 0.1531, 0.25, 0.5757], ["Ge", "4c", 0.2536, 0.25, 0.8966]], "relaxed_in": "r²SCAN", "starting_structure": "a calculated one from the Materials Project"}, "ground_state": {"method": "r²SCAN", "program": "our DFT code", "energy_above_hull_meV_per_atom": 0, "magnetic_order": "none"}, "notes_on_the_results": {"notes": ["VASP then ran HSE06 on two of the defect's structures and on the perfect cell, with the atoms held. Those are the states that were stable in r²SCAN or might become so, and the hybrid hasn't tested any other charge. The valence-band top is the perfect cell's highest level, moved by r²SCAN's step from its k-point to the true top, and the gap of 0.7 eV is HSE06's by our DFT code.", "As the Fermi level rises through the gap, the defect's charge goes from +1 to 0. (+1/0) is shallow: no deeper state of its electron was found, and a hydrogen-like model with a calculated band mass of 0.31 free-electron masses binds it by under 0.01 eV. No negative state was found to be stable in the gap.", "Counting from the valence-band top, the study from r²SCAN's energies, in the same gap, has (+1/0) shallow, under 0.01 eV from the conduction-band bottom by a hydrogen-like model.", "At a charge of +1, it has 9 Ca at 2.99 to 3.66 Å, where Ge had 9 Ca at 2.99 to 3.58 Å.", "In HSE06 some of the charge is in a band at a charge of 0, so that state is left out.", "At a charge of −1 the extra electrons spread widely from each of the search's usual starting structures that settled in PBEsol, whose conduction band lies too low. So four distorted starting structures were relaxed again at a k-point where that band lies 0.23 eV higher. None gave a settled structure with those electrons localised in the gap. A DX centre isn't ruled out.", "These further numbers aren't settled. A state at a charge of 0 isn't counted, since some of the charge is in a band. If it is counted, then by HSE06's own states, at +1 and 0, (+1/0) lies 0.26 eV inside the conduction band. The energy of so spread an electron depends on the cell. At its one k-point, the perfect crystal's lowest empty level lies 0.46 eV above the conduction-band bottom, and the electron gains up to 0.10 eV by exchange with itself.", "Another form of this crystal is 1 meV per atom lower, so this one may be unstable to a distortion that this supercell can't hold.", "The remaining notes are on the crystal's structure and ground state.", "At its size, the gap in r²SCAN is typically 20 to 40% too narrow, by our tests, and can be under half the real one."]}, "run_times": {"this_property": ["Our DFT code, r²SCAN single point (12 atoms, 45 k-points): 9 s on 4 vCPUs (AMD EPYC).", "Our DFT code, HSE06 single point with band energies (12 atoms, 54 k-points, bands at 3 k-points): 2.9 min on 16 vCPUs (AMD EPYC).", "Our DFT code, r²SCAN single point with band energies (12 atoms, 72 k-points, bands at 4 k-points): 10 s on 4 vCPUs (AMD EPYC).", "Our DFT code, r²SCAN DFPT Γ-point phonons, permittivity and Born charges with their ground state (12 atoms, 120 k-points, further k-points of its own for the field's response): 1.8 min on 16 vCPUs (AMD EPYC).", "pydefect, finite-size charge corrections, 10 runs: 2 to 3 s each on 4 vCPUs (AMD EPYC), summing to 21 s.", "Its runs, timed or not, include those on the perfect crystal, and the semilocal search for the defect's structures."]}}